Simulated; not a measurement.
{"formula": "Mg4FeRh5", "space_group": "P4/mmm", "property": "magnetic ground state among collinear orders", "method": {"name": "r²SCAN", "program": "dft", "known_error": "On metals of V to Ni other than oxides and halides in our tests, it told rightly whether a magnet has a net moment or is an antiferromagnet in 82 of 96, made strong magnets' net moments 14% too large on average, and gave moments to 13 of 22 that have no magnetic order. Its competing phases and elements may have used any of our builds. Put on one zero, their energies agreed within 0.13 meV per atom in nine of ten, but about one magnetic run in fifty ended in another state."}, "notes": ["The moments are spins alone, and a site's is that within a sphere whose radius is about 0.4 of its atom's shortest bond.", "A label such as Rh1 counts that element's sites, in the structure's order.", "The polarisation is averaged over about 0.1 eV.", "Moments that are too large can reverse the polarisation's sign, as they do in iron.", "r²SCAN puts the magnetic metals Cr, Fe and Co too low in energy beside many of their compounds, so one that has been made can seem unstable, most of all where that element is among its competing phases.", "In our tests r²SCAN made most magnetic metals' net moments too large, a few by over half. A weak moment can be several times too large, and even a large one may not be real."], "caution": "Some of these results are doubtful; see the notes after them.", "structure": {"cell": {"a": 3.065, "c": 15.384}, "sites": [["Mg", "2g", 0, 0, 0.1975], ["Mg", "2g", 0, 0, 0.3987], ["Fe", "1a", 0, 0, 0], ["Rh", "1d", 0.5, 0.5, 0.5], ["Rh", "2h", 0.5, 0.5, 0.0921], ["Rh", "2h", 0.5, 0.5, 0.2972]], "relaxed_in": "r²SCAN", "starting_structure": "a calculated one from the Alexandria database"}, "values": {"magnetic_order": "ferromagnetic", "kind_of_order_is_decided_in_this_method": true, "net_moment_μB_per_formula_unit": 4.57, "magnetisation_T": 0.37, "site_moments_μB": {"Fe": 3.46, "Rh1": -0.05, "Rh2": 0.67, "Rh3": 0.03}, "spin_polarisation_at_fermi_level_percent": 3, "list_of_orders": [{"order": "parallel spins", "energy_meV_per_magnetic_atom": 0}, {"order": "spins opposed in none of the Fe–Fe pairs at 3.07 Å, none at 4.34 Å and half at 15.36 Å", "energy_meV_per_magnetic_atom": 7.7}, {"order": "spins opposed in none of the Fe–Fe pairs at 3.07 Å, none at 4.34 Å and all at 15.36 Å", "energy_meV_per_magnetic_atom": 18.2}, {"order": "spins opposed in half of the Fe–Fe pairs at 3.07 Å, half at 4.34 Å and none at 15.36 Å", "energy_meV_per_magnetic_atom": 173}, {"order": "spins opposed in all of the Fe–Fe pairs at 3.07 Å, none at 4.34 Å and none at 15.36 Å", "energy_meV_per_magnetic_atom": 255}]}, "ground_state": {"method": "r²SCAN", "program": "dft", "energy_above_hull_meV_per_atom": 3}, "notes_on_the_results": {"notes": ["By their coarse meshes of k-points, the list's energies can be several meV off.", "This is the lowest state found from ten collinear starts. The list's distances and energies, per Fe, are from rougher runs with fewer k-points, on the structure relaxed from parallel spins. With the two compared states relaxed and with the full k-points, the best other state of short period (spins opposed in none of the pairs at 3.07 Å, none at 4.34 Å and all at 15.36 Å) lies 16.9 meV per Fe higher. An order that turns over less often, as with two layers up and two down, or unevenly, as with one spin in four, lies closer to parallel spins, at +10.0 meV per Fe with the full k-points, but isn't counted as the best other state. The list leaves out further states, from +234 up."]}}